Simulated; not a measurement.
{"material": "Cmcm ZrTe₅(010) on Im-3m Fe(111)", "family": "joints between two conductors", "design": {"substrate": "Fe", "film": "ZrTe5", "fit": 1}, "method": "One abrupt interface between two stoichiometric slabs in vacuum, at 0 K, with the film strained to the substrate. Indices are on the axes of each space group's standard setting. Each crystal was relaxed beforehand in r²SCAN+rVV10 in VASP. The learned potential PET-MAD ranked its faces and endings, and with D3 chose the arrangement, and but for magnetic metals and some other magnets set the film's thinning and inner displacements and each slab's far face, which DFT holds as they are. r²SCAN+rVV10 in our DFT code (PAW, 480 eV, dipole correction) relaxed up to 6 Å on each side of the interface, and the same atoms of each slab alone, for up to three pairs of endings. The values are those of the pair with the highest work of separation less the cost of its two cuts, which is the potential's less what the bare slabs gain in DFT.", "check_against_measurements": {"summary": "The works were compared with published values for 30 pairs. The 6 pairs of solid elements, whose values rest on estimated surface energies, were 0.27 J/m² off (root mean square), but the 24 of a metal on a carbide, nitride or boride, mostly measured as liquid drops and then raised by 28% (the median by which the solid metals' calculated surface energies exceed their liquids' measured surface tensions), were 1.3 J/m² too high on average, and their differences hardly beat predicting none (1.15 against 1.26 J/m²). The work functions of 41 faces, nearly all of elements, were 0.31 eV off, and 0.11 eV too low on average. Works between other compounds, and the distance, are unchecked. About a fifth of the library was added after this comparison: most of its magnets, ordered alloys and semimetals, every crystal of over 24 atoms, and those with Pr, Nd or a noble gas.", "properties": {"work of separation": {"bar": "missed, with an error in a change of 1.18 J/m², against a bar of 0.45 and 1.44 for predicting no change", "least_change_taken_as_resolved": "1.45 J/m²"}, "contact potential": {"bar": "missed, with an error in a change of 0.41 eV, against a bar of 0.30 and 0.82 for predicting no change", "least_change_taken_as_resolved": "0.45 eV"}}}, "warnings": ["Nothing tests how far the two crystals would react in time, or whether this interface could be grown. Other faces, endings or oxygen contents can give very different values."], "caution": "Some of these results are doubtful; see the notes after them.", "substrate": {"formula": "Fe", "space_group": "Im-3m", "lattice_lengths_A": [2.855, 2.855, 2.855], "face": "(111)", "cells_in_the_ending": 1, "outer_planes_before_relaxing": "Fe, Fe at 0.8 Å, Fe at 1.6 Å, Fe at 2.5 Å", "bare_work_function_eV": 3.83}, "film": {"formula": "ZrTe5", "space_group": "Cmcm", "lattice_lengths_A": [4.016, 14.85, 13.684], "face": "(010)", "cells_in_the_ending": 1, "outer_planes_before_relaxing": "Te₂, ZrTe at 1.6 Å, Te₂ at 2.1 Å", "on_the_relaxed_bare_face": "each element's outermost atom lies at a depth of 0.0 Å for Te and 1.7 Å for Zr", "note": "The lattice lengths are the unstrained crystal's, and the bare levels the strained film's.", "bare_work_function_eV": 4.58}, "fit": "1 cell of ZrTe₅(010) on 4 of Fe(111), with [100] along [10-1], in 56.5 Å² and 80 atoms; the film is strained by +2.2% and +0.5% in the plane and −0.8% along its normal", "values": {"work_of_separation_J_per_m2": 1.86, "shortest_distance_across_A": 2.53, "contact_potential_eV": 0.75}, "standard_errors": {"contact_potential_eV": 0.13}, "definitions": {"work_of_separation_J_per_m2": "The energy to part the interface into two relaxed slabs, with the film still strained.", "shortest_distance_across_A": "The shortest distance between an atom of the substrate and one of the film.", "contact_potential_eV": "The film's work function less the substrate's, on the bare faces that join.", "standard_errors": "Rough allowances for tied endings, a field in a slab, charge in r²SCAN's bands or a semimetal's gap on the k-mesh. They aren't statistical, and leave out the method's own error."}, "search": ["the learned potential PET-MAD, with D3's dispersion, relaxed 32 placings, and has a work of separation of 2.50 J/m² for this one", "ZrTe₅ ends, before relaxing and in one cell of its face, in Te₂, ZrTe at 1.6 Å, Te₂ at 2.1 Å", "the potential has no spin, and was given Cr in place of Fe", "in the search, ferromagnetic Fe kept its bulk's structure throughout"], "other_endings": [], "bonding": "shortest distance across 2.53 Å (Te–Fe, the film's atom first); contacts within 1.17 times their covalent radii and 0.7 Å of both atoms' shortest: Te–Fe 39.0 per nm² at 2.53–3.04 Å, Zr–Fe 1.8 per nm² at 3.38 Å", "structure": {"cell_A": [[4.038, 0.0, 0.0], [0.0, 13.986, 0.0], [0.0, 0.0, 38.4]], "symbols": "Fe Fe Fe Fe Fe Fe Fe Fe Fe Fe Fe Fe Fe Fe Fe Fe Fe Fe Fe Fe Fe Fe Fe Fe Fe Fe Fe Fe Fe Fe Fe Fe Fe Fe Fe Fe Fe Fe Fe Fe Fe Fe Fe Fe Fe Fe Fe Fe Fe Fe Fe Fe Fe Fe Fe Fe Te Te Te Zr Te Te Te Te Zr Te Te Te Te Te Te Zr Te Te Te Te Zr Te Te Te", "substrate_atoms": 56, "positions_from_the_learned_potential_A": [[4.04, 2.33, 7.41], [4.04, 0.0, 8.24], [2.02, 1.17, 9.06], [4.04, 2.33, 9.89], [0.0, 0.0, 10.71], [2.02, 1.17, 11.54], [4.04, 2.33, 12.36], [4.04, 0.0, 13.18], [2.02, 1.17, 14.01], [0.0, 2.33, 14.83], [0.0, 0.0, 15.66], [2.02, 1.17, 16.48], [0.0, 2.33, 17.3], [0.0, 0.0, 18.13], [2.02, 5.83, 7.41], [2.02, 3.5, 8.24], [0.0, 4.66, 9.06], [2.02, 5.83, 9.89], [2.02, 3.5, 10.71], [0.0, 4.66, 11.54], [2.02, 5.83, 12.36], [2.02, 3.5, 13.18], [4.04, 4.66, 14.01], [2.02, 5.83, 14.83], [2.02, 3.5, 15.66], [0.0, 4.66, 16.48], [2.02, 5.83, 17.3], [2.02, 3.5, 18.13], [4.04, 9.32, 7.41], [4.04, 6.99, 8.24], [2.02, 8.16, 9.06], [4.04, 9.32, 9.89], [0.0, 6.99, 10.71], [2.02, 8.16, 11.54], [4.04, 9.32, 12.36], [4.04, 6.99, 13.18], [2.02, 8.16, 14.01], [0.0, 9.32, 14.83], [0.0, 6.99, 15.66], [2.02, 8.16, 16.48], [0.0, 9.32, 17.3], [0.0, 6.99, 18.13], [2.02, 12.82, 7.41], [2.02, 10.49, 8.24], [0.0, 11.66, 9.06], [2.02, 12.82, 9.89], [2.02, 10.49, 10.71], [0.0, 11.66, 11.54], [2.02, 12.82, 12.36], [2.02, 10.49, 13.18], [4.04, 11.66, 14.01], [2.02, 12.82, 14.83], [2.02, 10.49, 15.66], [0.0, 11.66, 16.48], [2.02, 12.82, 17.3], [2.02, 10.49, 18.13], [0.21, 7.68, 30.99], [0.21, 4.93, 30.98], [2.24, 13.33, 29.61], [2.23, 6.31, 29.29], [0.21, 1.93, 28.91], [0.21, 10.68, 28.9], [2.23, 3.71, 27.75], [2.23, 8.9, 27.76], [0.22, 13.3, 27.41], [0.21, 6.33, 27.09], [2.24, 11.93, 25.71], [2.24, 0.69, 25.72], [2.23, 7.69, 23.63], [2.24, 4.94, 23.63], [0.25, 13.27, 22.9], [0.2, 6.29, 21.94], [2.88, 1.83, 22.26], [1.57, 10.74, 22.49], [4.0, 3.61, 20.26], [0.56, 8.8, 19.97], [2.24, 13.06, 20.9], [2.13, 6.12, 19.74], [0.05, 11.73, 19.23], [1.99, 1.19, 19.11]], "relaxed_positions_A": [[4.04, 2.33, 7.41], [4.04, 0.0, 8.24], [2.02, 1.17, 9.06], [4.04, 2.33, 9.89], [0.0, 0.0, 10.71], [2.02, 1.17, 11.54], [4.04, 2.33, 12.36], [4.04, -0.01, 13.16], [2.02, 1.16, 13.97], [0.01, 2.36, 14.8], [0.01, -0.01, 15.62], [2.02, 1.18, 16.35], [0.02, 2.39, 17.26], [-0.02, 0.06, 18.0], [2.02, 5.83, 7.41], [2.02, 3.5, 8.24], [0.0, 4.66, 9.06], [2.02, 5.83, 9.89], [2.02, 3.5, 10.71], [0.0, 4.66, 11.54], [2.02, 5.83, 12.36], [2.02, 3.5, 13.16], [4.04, 4.68, 13.99], [2.03, 5.86, 14.81], [2.03, 3.54, 15.63], [0.02, 4.71, 16.51], [2.03, 5.93, 17.2], [2.06, 3.77, 18.04], [4.04, 9.32, 7.41], [4.04, 6.99, 8.24], [2.02, 8.16, 9.06], [4.04, 9.32, 9.89], [0.0, 6.99, 10.71], [2.02, 8.16, 11.54], [4.04, 9.32, 12.36], [4.04, 7.01, 13.17], [2.02, 8.18, 13.98], [0.01, 9.34, 14.84], [0.01, 7.03, 15.64], [2.04, 8.2, 16.5], [0.03, 9.3, 17.34], [0.0, 7.02, 18.09], [2.02, 12.82, 7.41], [2.02, 10.49, 8.24], [0.0, 11.66, 9.06], [2.02, 12.82, 9.89], [2.02, 10.49, 10.71], [0.0, 11.66, 11.54], [2.02, 12.82, 12.36], [2.02, 10.5, 13.18], [4.04, 11.65, 14.0], [2.03, 12.8, 14.85], [2.03, 10.49, 15.72], [0.0, 11.63, 16.47], [2.02, 12.8, 17.37], [2.05, 10.01, 18.41], [0.07, 7.72, 31.14], [0.08, 4.97, 31.13], [2.1, 13.37, 29.77], [2.1, 6.35, 29.44], [0.08, 1.97, 29.06], [0.08, 10.72, 29.06], [2.1, 3.75, 27.9], [2.1, 8.95, 27.91], [0.08, 13.34, 27.56], [0.08, 6.37, 27.24], [2.1, 11.97, 25.87], [2.1, 0.73, 25.87], [2.1, 7.73, 23.78], [2.1, 4.98, 23.79], [0.19, 13.18, 22.8], [0.07, 6.26, 22.06], [2.46, 1.7, 22.4], [1.73, 10.72, 22.2], [4.12, 3.51, 20.97], [0.06, 8.72, 20.17], [2.2, 13.21, 20.72], [2.05, 5.84, 19.77], [0.07, 11.77, 19.1], [2.0, 1.39, 18.93]], "largest_force_eV_per_A": 0.049}, "notes_on_the_results": {"warnings": ["ZrTe₅ has few states at its Fermi level, which its faces, strain or doping can therefore move, and it's calculated without spin–orbit coupling. On this k-mesh its slab shows a gap of 0.27 eV, within which that level is unsure, and the standard errors allow half of it.", "The joined cell has rearranged, moving an atom of Te in ZrTe₅ by 2.1 Å, and another search could end elsewhere.", "In the joined cell, through much of the slab of ZrTe₅, some distances between neighbours have changed by about 0.4 Å beyond any strain, so it may no longer have the structure that is named."]}, "run_times": ["structure search with the learned potential PET-MAD and D3 (80 atoms): 123 s on 16 vCPUs (Intel Xeon).", "r²SCAN+rVV10 relaxation of a slab in our DFT code, 4 runs (24 to 80 atoms): 124 to 3,962 s each on 16 vCPUs (Intel Xeon).", "r²SCAN+rVV10 single point of a slab in our DFT code (80 atoms): 1,904 s on 60 vCPUs (Intel Xeon).", "r²SCAN+rVV10 single point of a slab in our DFT code, 2 runs (24 to 56 atoms): 108 to 318 s each on 16 vCPUs (AMD EPYC, Intel Xeon)."]}